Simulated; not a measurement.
{"formula": "AgVP2Se6", "space_group": "P1", "property": "effective masses", "method": {"name": "r²SCAN+rVV10 without spin–orbit coupling or phonons, as the bare bands' conductivity masses, averaged over each edge's carriers at 300 K", "program": "The DFT code and BoltzTraP2 26.3.1", "known_error": "We have no test on magnets or on bands as narrow as its electrons', whose masses depend strongly on the functional, and whose real carriers often hop as small polarons."}, "notes": ["A carrier's mass is the harmonic mean over directions.", "The distance to the next band is the least at one k-point, among the states within 0.1 eV of the edge.", "A density-of-states mass is that of one band with both spins which would hold as many carriers.", "The moments are held in their order, which a real crystal may have lost at 300 K. Another order, even of nearly the same energy, can halve or double a heavy mass.", "Coordinates of k are in the reciprocal axes of the conventional cell.", "The remaining notes are on the crystal's structure and ground state.", "Without a U, the gap in r²SCAN+rVV10 of a compound with moments on an open d shell can be several times too narrow.", "r²SCAN+rVV10 can choose the wrong magnetic order, or give one to a crystal that really has none."], "caution": "Some of these results are doubtful; see the notes after them.", "values": {"electron_mass_mₑ": 8.6, "electron_masses_by_direction_mₑ": {"at 35° from the normal to the bc plane": 5.8, "at 21° from the normal to the ab plane": 9.8, "at 29° from b": 13}, "electron_mass_within_layers_mₑ": 8.0, "electron_density_of_states_mass_mₑ": 5.8, "effective_density_of_conduction_states_at_300_K_per_cm3": 3.5e+20, "conduction_bottom_at": "near k = (0.31, 0.26, 0.07)", "distance_to_the_next_conduction_band_of_its_spin_eV": 0.64, "distance_to_the_conduction_bottom_of_the_other_spin_eV": 1.01, "hole_mass_mₑ": 1.2, "hole_masses_by_direction_mₑ": {"at 21° from b": 0.71, "at 17° from c": 1.2, "at 21° from the normal to the bc plane": 3.3}, "hole_mass_within_layers_mₑ": 1.1, "hole_density_of_states_mass_mₑ": 1.3, "effective_density_of_valence_states_at_300_K_per_cm3": 3.7e+19, "valence_top_at": "near k = (0.3, −0.34, 0.3)", "distance_to_the_next_valence_band_of_its_spin_eV": 0.24, "distance_to_the_valence_top_of_the_other_spin_eV": 0.14}, "structure": {"cell": {"a": 6.316, "b": 6.317, "c": 7.021, "alpha": 81.93, "beta": 73.29, "gamma": 60.96}, "sites": [["Ag", "1a", 0, 0, 0], ["V", "1a", 0.6994, 0.7004, 0.9999], ["P", "1a", 0.3045, 0.3453, 0.1646], ["P", "1a", 0.3993, 0.3553, 0.8365], ["Se", "1a", 0.0801, 0.3854, 0.7495], ["Se", "1a", 0.307, 0.9991, 0.2554], ["Se", "1a", 0.4654, 0.6709, 0.7555], ["Se", "1a", 0.5928, 0.3883, 0.2456], ["Se", "1a", 0.7404, 0.0045, 0.7372], ["Se", "1a", 0.9215, 0.6569, 0.2596]], "relaxed_in": "r²SCAN+rVV10", "starting_structure": "a measured one from the Crystallography Open Database"}, "ground_state": {"method": "r²SCAN+rVV10", "program": "dft", "energy_above_hull_meV_per_atom": 0, "magnetic_order": "ferromagnetic", "kind_of_order_is_decided_in_this_method": false}, "notes_on_the_results": {"notes": ["HSE06 puts the conduction bottom at zone-boundary point k = (0.5, 0.5, 0), so the electrons' masses may differ from these.", "HSE06 puts the valence top at zone-boundary point k = (0, 0.5, 0), so the holes' masses may differ from these.", "The gap of these bands, 0.51 eV, is well under HSE06's, 1.53, but HSE06 can overstate the gaps of such compounds, so either may be the nearer.", "The real crystal may be a metal, without these band edges.", "The remaining notes are on the crystal's structure and ground state.", "The crystal's relaxation began in space group C2 with 10 atoms in the primitive cell, and didn't keep that symmetry."]}, "run_times": {"this_property": ["r²SCAN+rVV10 single point with band energies, 6 runs (10 atoms, 180 k-points, spin-polarised): from 76 s (bands at 2 k-points) to 2.0 min (bands at 287 k-points) on 16 vCPUs (AMD EPYC), summing to 9.4 min.", "BoltzTraP2, band interpolation and Boltzmann transport (10 atoms, 5 bands, 623 irreducible k-points): 13 s on 4 vCPUs (AMD EPYC).", "Together these used 2.5 vCPU-hours."]}}